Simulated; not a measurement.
{"formula": "Y5SnTe4", "space_group": "I4/m", "property": "orbital make-up of the electronic states", "method": {"name": "r²SCAN+rVV10, with Löwdin's projections of the states", "program": "our DFT code", "known_error": "In our tests on 61 crystals, our DFT code and VASP agreed within 0.05 eV on a centre and 1 point on a share nine times in ten, but another choice of orbitals often changes a share by 10 to 60% of itself, and typically moves a centre by 0.1 eV, or by 0.3 for an early metal's d and 0.7 for a metal's p."}, "notes": ["Our DFT code projects the states on free atoms' orbitals, made orthogonal by Löwdin's method, and our own script averages over energy, so counts and shares are approximate.", "A shell's centre is the mean energy of the middle 80% of its filled states, over all its element's atoms, and its marks are the means around their 10% and 90% points. Its count includes its share of the bonds, so a formally empty shell has one too.", "Energies are from the Fermi level, and states are counted down to −17 eV. A shell may have gaps between its marks, so its centre is a mean and needn't be a level. Weight in a distant band can pull a mark far out, and the centre too.", "Densities of states are of both spins, and are converged to about 5%, except beside narrow peaks and in dips. Those at the Fermi level are averaged over about 0.1 eV, so beside a steep edge they take in its tail.", "The rest of the states lies in shells that aren't named, such as most elements' outer s, or in no orbital, as between the atoms. Most metals' empty p shells aren't projected on, so their neighbours' counts and shares take in part of that weight.", "The d shell of Y is wide enough to take in part of the neighbours' states, so its weight in the filled states and at the Fermi level can be too high.", "These states are calculated without spin–orbit coupling, which would split Sn 5p and Te 5p."], "structure": {"cell": {"a": 9.751, "c": 6.15}, "sites": [["Y", "2a", 0, 0, 0], ["Y", "8h", 0.2098, 0.4009, 0], ["Sn", "2b", 0, 0, 0.5], ["Te", "8h", 0.0967, 0.697, 0]], "relaxed_in": "r²SCAN+rVV10", "starting_structure": "a calculated one from the Alexandria database"}, "values": {"filled_shells": {"Y 4d": {"electrons_per_atom": 2.2, "centre_eV": -3.26, "lower_mark_eV": null, "upper_mark_eV": -0.4}, "Sn 5s": {"electrons_per_atom": 1.3, "centre_eV": -7.87, "lower_mark_eV": -8.0, "upper_mark_eV": -6.4}, "Sn 5p": {"electrons_per_atom": 3.3, "centre_eV": -2.15, "lower_mark_eV": -4.1, "upper_mark_eV": -1.6}, "Te 5s": {"electrons_per_atom": 1.6, "centre_eV": -12.86, "lower_mark_eV": -13.2, "upper_mark_eV": -12.6}, "Te 5p": {"electrons_per_atom": 4.5, "centre_eV": -4.54, "lower_mark_eV": -5.7, "upper_mark_eV": -3.5}}, "states_at_the_fermi_level_per_eV_per_atom": 0.44, "mean_states_per_eV_per_atom_in_ranges_from_the_fermi_level": {"−1.5 to 0 eV": 0.2, "−0.3 to 0 eV": 0.38, "0 to 0.3 eV": 0.52, "0 to 1.5 eV": 0.8}, "shares_at_the_fermi_level_percent": {"Y 4d": 83, "Te 5p": 7, "Sn 5p": 3, "Te 5s": 1, "the rest": 7}, "states_at_the_fermi_level_per_eV_per_atom_of_its_element": {"Y 4d": 0.73, "Sn 5s": 0.006, "Sn 5p": 0.14, "Te 5s": 0.006, "Te 5p": 0.073}}, "ground_state": {"method": "r²SCAN+rVV10", "program": "our DFT code", "energy_above_hull_meV_per_atom": 4, "magnetic_order": "none"}, "notes_on_the_results": {"notes": ["Part of Y 4d lies far down, among the s bands, which pull its lower mark down to −8.6 eV, so that isn't given as a value.", "Within 1.5 eV of the Fermi level the density of states, per eV and atom and averaged over about 0.1 eV, is highest (1.29) at the upper end of that range. Within 1.5 eV of the Fermi level it is lowest (0.065) at −1.40 eV."]}, "run_times": {"this_property": ["Our DFT code, r²SCAN+rVV10 single point with density of states (10 atoms, 7×7×7 k-mesh, 13×13×13 k-mesh for the density of states): 45 s on 16 vCPUs (AMD EPYC)."]}}